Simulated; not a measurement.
{"formula": "LaNi2Zn5", "space_group": "Immm", "property": "relaxed structure and formation energy", "method": {"name": "r²SCAN", "program": "dft", "known_error": "On alloys and other crystals with few anions or none in our tests, it missed measured formation enthalpies by 0.05 eV per atom and volumes by 1.5% on average. Its competing phases and elements may have used one too. Put on one zero, their energies agreed within 0.13 meV per atom in nine of ten, but about one magnetic run in fifty ended in another state."}, "notes": ["A learned potential took the relaxation's first steps, and DFT finished it. No distortion of lower symmetry was looked for, except any that an order of spins or orbitals brings, so the crystal may be unstable against one.", "The hull is built from a list of measured and predicted phases of these elements, in the same method. Most of those were relaxed by a learned potential and then loosely by DFT, which in a few left the potential's cell as it was.", "In our tests the cohesive energies of 22 transition metals missed by 0.4 eV per atom on average, and a compound carries its elements' errors in proportion.", "The states at the Fermi level are averaged over about 0.1 eV.", "A label such as Zn1 counts that element's sites, in the structure's order.", "The formation energy is relative to double hcp La, ferromagnetic fcc Ni and hcp Zn.", "Our list of phases has no other structure of this formula, so none was compared."], "structure": {"cell": {"a": 3.895, "b": 7.152, "c": 9.329}, "sites": [["La", "2a", 0, 0, 0], ["Ni", "4j", 0.5, 0, 0.2455], ["Zn", "2d", 0.5, 0, 0.5], ["Zn", "8l", 0, 0.1815, 0.3427]], "relaxed_in": "r²SCAN", "before_relaxation": {"source": "a calculated one from the Alexandria database", "space_group": "Immm", "cell": {"a": 3.964, "b": 7.301, "c": 9.277}, "sites": [["La", "2a", 0, 0, 0], ["Ni", "4j", 0.5, 0, 0.2404], ["Zn", "2d", 0.5, 0, 0.5], ["Zn", "8l", 0, 0.1813, 0.3426]]}}, "values": {"formation_energy_eV_per_atom": -0.287, "energy_above_hull_meV_per_atom": 54, "cohesive_energy_eV_per_atom": 2.86, "band_gap_eV": 0.0, "states_at_fermi_level_per_eV_per_atom": 0.52, "unenhanced_sommerfeld_coefficient_mJ_per_K2_per_mol_of_atoms": 1.23, "density_g_per_cm3": 7.45, "volume_Å3_per_atom": 16.24, "magnetic_order": "none", "dimensions_of_bonding": 3, "is_polar": false, "nearest_neighbours_Å": {"Ni–Zn": 2.37, "La–Ni": 3.01}, "neighbours": {"La": "4 Ni at 3.01 Å, 14 Zn (8 at 3.34, 4 at 3.45 and 2 at 3.58 Å) and 2 La at 3.90 Å", "Ni": "7 Zn (1 at 2.37, 2 at 2.42 and 4 at 2.51 Å) and 2 La at 3.01 Å", "Zn1": "2 Ni at 2.37 Å (180° apart), 8 Zn at 2.76 Å and 2 La at 3.58 Å", "Zn2": "3 Ni (1 at 2.42 and 2 at 2.51 Å), 6 Zn at 2.60 to 2.93 Å and 3 La (2 at 3.34 and 1 at 3.45 Å)"}, "shortest_distances_of_other_pairs_Å": {"Ni–Ni": 3.9}, "lowest_mixture_of_other_formulas": [{"formula": "LaNi2Zn9", "space_group": "I4_1/amd", "share_of_atoms": 0.5, "formation_energy_eV_per_atom": -0.315, "structure_is_from": "Alexandria"}, {"formula": "LaNi2Zn3", "space_group": "P6/mmm", "share_of_atoms": 0.5, "formation_energy_eV_per_atom": -0.367, "structure_is_by_analogy": true}], "energy_above_that_mixture_meV_per_atom": 54}, "notes_on_the_results": {"notes": ["The relaxed crystal is itself among the listed phases, one from Alexandria.", "No lower state came from starting with parallel or opposed spins."]}, "run_times": {"relaxation_and_ground_state": ["The learned potential PET-OMat, first guess at the structure, which DFT may not use (8 atoms): 13 s on 4 vCPUs (AMD EPYC).", "r²SCAN single point, 7 runs (8 atoms): from 10 s (288 k-points, light settings) to 24 s (800 k-points) on 4 vCPUs (AMD EPYC), summing to 1.8 min.", "r²SCAN single point, 4 runs (16 atoms, 144 k-points, spin-polarised, light settings): 9 to 15 s each on 16 vCPUs (AMD EPYC), summing to 48 s.", "r²SCAN relaxation (8 atoms, 288 k-points, 6 steps): 10 s on 16 vCPUs (AMD EPYC).", "r²SCAN single point with band energies (8 atoms, 360 k-points, bands at 286 k-points): 12 s on 16 vCPUs (AMD EPYC).", "Together these used 27 vCPU-minutes."]}}